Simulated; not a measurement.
{"formula": "Ca2CoAuN", "space_group": "P4/mmm", "property": "relaxed structure and formation energy", "method": {"name": "r²SCAN", "program": "dft", "known_error": "On magnetic metals in our tests, it missed measured formation enthalpies by 0.08 eV per atom and volumes by 2% on average. Its competing phases and elements may have used any of our builds. Put on one zero, their energies agreed within 0.13 meV per atom in nine of ten, but about one magnetic run in fifty ended in another state."}, "notes": ["A learned potential took the relaxation's first steps, and DFT finished it. No distortion of lower symmetry was looked for, except any that an order of spins or orbitals brings, so the crystal may be unstable against one.", "The values with spin–orbit coupling rest on a further run, with no atom moved and the spins started along c. All the others leave it out.", "The hull is built from a list of measured and predicted phases of these elements, in the same method. Most of those were relaxed by a learned potential and then loosely by DFT, which in a few left the potential's cell as it was.", "In our tests the cohesive energies of 22 transition metals missed by 0.4 eV per atom on average, and a compound carries its elements' errors in proportion.", "The states at the Fermi level are averaged over about 0.1 eV.", "Our list of phases has no other structure of this formula, so none was compared.", "r²SCAN can give a metal moments that are too large, or that the real one lacks, and can choose the wrong order."], "structure": {"cell": {"a": 5.029, "c": 3.548}, "sites": [["Ca", "2e", 0, 0.5, 0.5], ["Co", "1a", 0, 0, 0], ["Au", "1c", 0.5, 0.5, 0], ["N", "1b", 0, 0, 0.5]], "relaxed_in": "r²SCAN", "before_relaxation": {"source": "a calculated one from the Open Quantum Materials Database", "space_group": "P4/mmm", "cell": {"a": 5.061, "c": 3.528}, "sites": [["Ca", "2e", 0, 0.5, 0.5], ["Co", "1a", 0, 0, 0], ["Au", "1c", 0.5, 0.5, 0], ["N", "1b", 0, 0, 0.5]]}}, "values": {"formation_energy_eV_per_atom": -0.738, "energy_above_hull_meV_per_atom": 28, "cohesive_energy_eV_per_atom": 4.16, "band_gap_eV": 0.0, "states_at_fermi_level_per_eV_per_atom": 0.39, "unenhanced_sommerfeld_coefficient_mJ_per_K2_per_mol_of_atoms": 0.92, "density_g_per_cm3": 6.48, "volume_Å3_per_atom": 17.95, "magnetic_order": "antiferromagnetic", "kind_of_order_is_decided_in_this_method": true, "net_moment_μB_per_formula_unit": 0.0, "formation_energy_with_spin_orbit_eV_per_atom": -0.74, "band_gap_with_spin_orbit_eV": 0.0, "states_at_fermi_level_with_spin_orbit_per_eV_per_atom": 0.42, "dimensions_of_bonding": 3, "is_polar": false, "nearest_neighbours_Å": {"Co–N": 1.77, "Ca–N": 2.51, "Ca–Au": 3.08}, "neighbours": {"Ca": "2 N at 2.51 Å (180° apart), 4 Co at 3.08 Å and 4 Au at 3.08 Å", "Co": "2 N at 1.77 Å (180° apart) and 8 Ca at 3.08 Å", "Au": "8 Ca at 3.08 Å, 2 Au at 3.55 Å and 4 Co at 3.56 Å", "N": "2 Co at 1.77 Å (180° apart) and 4 Ca at 2.51 Å [NCo₂Ca₄ octahedron]"}, "shortest_distances_of_other_pairs_Å": {"Ca–Ca": 3.55, "Co–Co": 3.55}, "lowest_mixture_of_other_formulas": [{"formula": "CaCoN", "space_group": "P4_2/mmc", "share_of_atoms": 0.6, "formation_energy_eV_per_atom": -0.709, "structure_is_by_analogy": true}, {"formula": "CaAu", "space_group": "P2_1/m", "share_of_atoms": 0.4, "formation_energy_eV_per_atom": -0.853, "structure_is_by_analogy": true}], "energy_above_that_mixture_meV_per_atom": 28}, "notes_on_the_results": {"notes": ["The formation energy is relative to fcc Ca, ferromagnetic fcc Co (lower in r²SCAN than its usual form), fcc Au and N₂ molecules."]}, "run_times": {"relaxation_and_ground_state": ["The learned potential PET-OMat, first guess at the structure, which DFT may not use (5 atoms): 8 s on 4 vCPUs (Intel Xeon).", "r²SCAN single point, 11 runs: from 7 s (5 atoms, 504 k-points, light settings) to 36 s (10 atoms, 252 k-points, spin-polarised, light settings) on 4 vCPUs (AMD EPYC), summing to 3.1 min.", "r²SCAN single point, 4 runs (spin-polarised): from 10 s (10 atoms, 512 k-points) to 20 s (20 atoms, 128 k-points, light settings) on 16 vCPUs (AMD EPYC), summing to 56 s.", "r²SCAN relaxation, 4 runs (5 atoms, 432 k-points, spin-polarised, 4 steps): 17 to 25 s each on 4 vCPUs (AMD EPYC), summing to 81 s.", "r²SCAN relaxation, 3 runs (10 atoms, spin-polarised, 5 steps): from 10 s to 19 s (both of those: 216 k-points) on 16 vCPUs (AMD EPYC), summing to 42 s.", "r²SCAN single point with band energies (10 atoms, 512 k-points, bands at 138 k-points, spin-polarised): 20 s on 16 vCPUs (AMD EPYC).", "r²SCAN single point with density of states (10 atoms, 108 k-points, 864-point k-mesh for the density of states, spin-polarised): 16 s on 16 vCPUs (AMD EPYC).", "r²SCAN+SOC single point with density of states (10 atoms, 108 k-points, 864-point k-mesh for the density of states): 38 s on 16 vCPUs (AMD EPYC).", "Together these used 64 vCPU-minutes."]}}